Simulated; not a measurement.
{"formula": "RbK2Bi", "space_group": "Fm-3m", "property": "Bader charges", "method": {"name": "r²SCAN+rVV10, with Bader's analysis of the density", "program": "our DFT code", "known_error": "In our tests on over 100 crystals, our DFT code's and VASP's mean charges of an element differed by 0.01 e in the median, and by about 0.3 e at most, in perchlorates, where our DFT code's match a calculation with all the electrons."}, "notes": ["A Bader charge is not an oxidation state: in a salt it's usually smaller, and in an alloy it also counts how the atoms share the space.", "Our own script averages the atoms' charges, and gives any maximum of the density on a bond between two like atoms of a non-metal or metalloid to those atoms.", "The values leave out spin–orbit coupling.", "The remaining notes are on the crystal's structure and ground state.", "The ground state's two gaps alone don't show whether spin–orbit coupling has inverted the bands.", "Without spin–orbit coupling, the gap in r²SCAN+rVV10 of a compound of Pb, Bi or Po can be far wider than the real one, as it is in PbTe and Bi₂Te₃.", "With spin–orbit coupling a gap in r²SCAN+rVV10 is usually too narrow, unless the bands are inverted, so it needn't be nearer the real one than the gap without."], "values": {"mean_charges_e": {"Rb": 0.68, "K": 0.69, "Bi": -2.06}, "mean_basin_volumes_Å3": {"Rb": 33.0, "K": 24.6, "Bi": 76.7}}, "structure": {"cell": {"a": 8.598}, "sites": [["Rb", "4a", 0, 0, 0], ["K", "8c", 0.25, 0.25, 0.25], ["Bi", "4b", 0.5, 0.5, 0.5]], "relaxed_in": "r²SCAN+rVV10", "starting_structure": "a calculated one from the Alexandria database"}, "ground_state": {"method": "r²SCAN+rVV10", "program": "our DFT code", "energy_above_hull_meV_per_atom": 0, "magnetic_order": "none"}, "notes_on_the_results": {"notes": ["The remaining notes are on the crystal's structure and ground state.", "An estimate puts this formula's other structure higher. It rests on a stored DFT result in VASP's r²SCAN+rVV10, shifted by a fit to the scale of our DFT code's r²SCAN+rVV10. Only the shift depends on a structure that a learned potential relaxed."]}, "run_times": {"this_property": ["Our DFT code, r²SCAN+rVV10 single point with Bader charges (4 atoms, 6×6×6 k-mesh): 10 s on 4 vCPUs (Intel Xeon)."]}}